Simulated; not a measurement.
{"material": "amorphous SiO₂/largely crystalline HfO₂ with an oxide layer of 75% Sn and 25% Ca", "family": "dipole layers between amorphous silica and largely crystalline hafnia", "design": {"dopant": "Ca", "codopant": "Sn", "share": 75}, "added_cations_1e14_per_cm2": {"Ca": 1.81, "Sn": 5.44}, "method": "Learned potentials made this structure. NEP89 quenched the two films, and PET-MAD relaxed them, and then, with every mass set to 25 u, melted the middle of the stack at 5000 K, held it at 3200 K for 4.5 ps, cooled it to 1400 K in 9 ps and then to 100 K, and relaxed it. r²SCAN at 500 eV (PAW, Γ point, dipole correction) then relaxed it for up to 12 steps, towards 0.12 eV/Å. Atoms tagged 0 stayed where the potentials put them, and those tagged 2 moved as one body. The undoped stacks' and crystalline oxides' values were calculated beforehand in the DFT code, with the same PAW files. A threshold shift is the vacuum step of a blank, which is the same stack with a layer of HfO₂, less this stack's.", "check_against_measurements": "This method missed its check: for six elements, differences between mean shifts were 0.32 V off, where 0.25 was allowed and predicting no change gives 0.44. That supports a large change's direction, and not its size. The other quantities are unchecked. No measured shift was compared for Ca. No measured shift was compared for Sn.", "limits": "There is no silicon channel, gate metal or fixed charge, and the layer was put at the interface by hand. The potentials have no explicit long-range electrostatics. PET-MAD's energies favour large dipoles more than r²SCAN's do, so it probably exaggerates differences between layers. The slab's free faces can set its gap. The melt's height is fixed by an assumed volume for each oxide, which the added thickness mostly repeats.", "note": "This is one small glass. Its step scatters from glass to glass by 0.6 to 1.2 V, depending on the layer, so only the mean of many is a prediction. A state's shares are as the DFT code divides it among the atoms, and another division would give other shares.", "zero_of_the_shifts": "The blank only adds HfO₂ to HfO₂, which should shift nothing, yet its vacuum step lies 0.26 ± 0.05 V from that of the stack with no layer, for an unknown cause. So the zero of these shifts is unsure by about that much, and those from the blank were mostly more negative than the measured ones. This layer's mean shift is negative from the blank and positive from the stack with no layer, so the calculation doesn't show which way it moves a threshold.", "threshold_shift_of_all_cells_V": {"mean": -0.205, "standard_error": 0.081, "cells": 120, "mean_from_the_stack_with_no_layer": 0.043}, "r2SCAN": {"vacuum_step_hafnia_less_silica_eV": -2.103, "slab_gap_eV": 2.78, "highest_filled_state_shares": {"O": 0.94, "Si": 0.04, "Hf": 0.0, "Ca": 0.02, "Sn": 0.0}, "lowest_empty_state_shares": {"O": 0.59, "Si": 0.01, "Hf": 0.09, "Ca": 0.0, "Sn": 0.31}, "threshold_shift_V": 0.159, "largest_force_left_eV_per_angstrom": 0.076, "dopants": {"Ca": {"effective_coordination_number": 4.78, "oxygen_bond_angstrom": 2.315, "share_of_its_oxygens_on_Si": 0.3, "share_of_its_oxygens_on_Hf": 0.7}, "Sn": {"effective_coordination_number": 5.41, "oxygen_bond_angstrom": 2.057, "share_of_its_oxygens_on_Si": 0.24, "share_of_its_oxygens_on_Hf": 0.76}}, "Si_O_Si_bridges": 43, "oxygens_on_one_Si": 10, "O_O_bonds": 0}, "structure_from_the_learned_potentials": {"cell_angstrom": [10.5, 10.5, 29.0], "elements": "O O O O O Si Si O Si Si Si Si O O O O O O Si O O O Si O Si Si O Si Si O O O O O O Si O O O O Si O O O O Si Si Si O O O Si Si Si O O O O O O O Si O O O Si O O Si Si O O Hf Hf O Hf Hf O Hf O O O O O Hf O O O O Hf O O Hf Hf Hf Hf Hf O Hf O O Hf Hf O O O O O O O O Hf O O Hf O Hf O O O O O Hf O O Hf O O O O O Hf O O O O Hf O Hf O O O Hf O O O O Ca O Sn Sn O O Sn O O Ca O Sn O O Sn O Sn O O", "tags": "1110001010101101001111000100110001011100111010110101001111011100011100002121211222111211111221211111222121112222222222212111111221222111211212221111111111111111111111", "positions_angstrom": [[8.943, 10.022, 10.332], [1.523, 7.68, 9.922], [7.316, 8.778, 11.9], [3.056, 2.138, 5.151], [9.836, 2.84, 7.444], [6.588, 8.017, 8.4], [7.574, 10.252, 11.182], [6.633, 6.939, 7.196], [2.84, 8.229, 9.188], [5.746, 5.693, 6.708], [6.16, 4.82, 12.305], [9.728, 3.36, 5.889], [6.241, 0.154, 10.302], [4.848, 4.599, 11.375], [7.892, 8.933, 8.246], [3.598, 1.132, 10.088], [4.562, 0.267, 6.318], [6.863, 2.815, 7.384], [6.352, 7.535, 11.464], [2.452, 3.375, 10.808], [7.133, 3.536, 12.287], [6.332, 7.409, 9.866], [1.737, 2.535, 5.985], [1.404, 1.349, 7.061], [3.181, 6.99, 6.564], [0.162, 6.981, 9.315], [0.522, 5.616, 8.393], [4.098, 9.515, 7.185], [2.127, 10.205, 13.161], [1.889, 0.817, 11.948], [2.936, 9.624, 8.336], [5.341, 8.984, 8.074], [10.031, 4.957, 6.015], [2.968, 3.973, 13.197], [1.696, 6.51, 6.163], [2.147, 1.741, 10.592], [2.841, 6.123, 11.689], [4.999, 7.562, 12.386], [3.284, 7.019, 8.198], [5.412, 4.876, 8.07], [5.142, 1.374, 10.503], [0.874, 1.604, 9.528], [7.08, 6.137, 11.939], [1.871, 3.975, 6.753], [3.83, 8.377, 10.438], [6.883, 3.196, 5.789], [0.191, 5.374, 15.177], [3.23, 4.518, 11.716], [3.531, 8.483, 6.062], [0.271, 5.918, 13.719], [0.426, 2.668, 5.029], [3.433, 7.643, 11.83], [5.512, 3.273, 8.184], [0.095, 1.511, 8.016], [10.281, 8.349, 8.428], [3.304, 0.092, 14.211], [9.626, 6.705, 10.456], [5.617, 5.21, 13.791], [6.562, 4.777, 5.66], [5.261, 1.724, 12.084], [2.135, 8.615, 16.166], [9.239, 9.523, 8.784], [9.449, 0.382, 7.919], [4.343, 6.039, 5.984], [8.344, 2.953, 5.181], [6.686, 2.05, 12.822], [5.645, 2.656, 9.649], [2.474, 8.673, 12.629], [0.892, 5.282, 6.855], [4.426, 1.811, 5.942], [4.299, 2.592, 7.365], [5.72, 2.302, 5.094], [7.402, 1.752, 23.541], [0.458, 3.352, 19.832], [2.149, 0.608, 23.96], [0.338, 8.319, 19.72], [3.901, 1.759, 23.541], [4.036, 6.202, 17.945], [8.864, 0.191, 18.391], [2.146, 5.862, 23.968], [0.398, 3.012, 21.962], [9.149, 8.302, 23.91], [5.739, 9.303, 20.265], [5.239, 0.606, 16.702], [3.823, 3.068, 19.73], [5.653, 0.608, 23.964], [7.303, 9.314, 18.134], [9.112, 9.58, 20.229], [4.148, 1.082, 19.552], [7.468, 3.041, 19.753], [0.459, 3.869, 17.86], [0.396, 5.537, 22.154], [3.896, 7.012, 23.538], [6.021, 6.778, 15.264], [9.149, 9.67, 22.432], [5.842, 5.207, 18.166], [7.39, 8.092, 19.828], [3.166, 3.652, 18.005], [8.751, 7.572, 16.667], [1.766, 1.854, 19.551], [9.146, 5.86, 23.971], [0.398, 1.755, 23.541], [5.65, 9.673, 22.435], [7.229, 1.051, 19.495], [5.648, 5.864, 23.968], [2.097, 9.338, 20.339], [3.924, 9.345, 18.109], [2.185, 4.3, 20.377], [7.401, 0.287, 22.143], [5.648, 3.05, 23.915], [9.15, 3.047, 23.924], [2.148, 9.676, 22.432], [2.145, 8.303, 23.904], [0.398, 8.263, 21.951], [7.399, 7.009, 23.54], [0.398, 0.29, 22.146], [9.148, 4.419, 22.449], [7.408, 3.01, 21.962], [5.645, 8.304, 23.91], [9.486, 4.322, 15.444], [3.899, 8.264, 21.952], [6.148, 6.641, 19.618], [2.348, 6.676, 16.904], [1.617, 7.182, 18.739], [1.723, 4.797, 15.753], [5.917, 2.438, 16.27], [0.462, 9.957, 18.378], [7.403, 8.259, 21.954], [3.898, 5.536, 22.155], [5.36, 8.577, 15.416], [3.902, 0.29, 22.148], [5.649, 4.424, 22.446], [2.15, 3.05, 23.916], [3.75, 2.752, 15.609], [5.67, 2.898, 18.307], [5.64, 4.152, 20.279], [0.397, 7.011, 23.538], [0.047, 6.627, 16.31], [5.652, 0.079, 18.668], [9.147, 0.603, 23.962], [9.141, 4.164, 20.392], [7.401, 5.536, 22.154], [2.146, 4.423, 22.445], [3.9, 3.012, 21.959], [9.367, 9.527, 16.505], [9.44, 2.056, 18.963], [3.775, 6.447, 15.331], [3.924, 7.601, 19.77], [0.723, 10.107, 14.017], [3.902, 9.763, 15.934], [9.238, 3.159, 17.016], [7.747, 0.908, 12.311], [7.954, 7.264, 14.834], [1.97, 2.821, 16.705], [6.477, 2.146, 14.393], [7.86, 1.699, 16.852], [9.305, 6.995, 12.574], [9.162, 7.441, 18.8], [3.882, 4.556, 14.799], [2.41, 0.676, 16.857], [7.816, 4.247, 18.109], [2.436, 0.122, 18.868], [5.629, 4.581, 16.172], [0.7, 10.21, 15.989], [6.91, 6.684, 17.088], [0.234, 1.778, 16.23]]}, "structure_after_r2SCAN": {"cell_angstrom": [10.5, 10.5, 29.0], "elements": "O O O O O Si Si O Si Si Si Si O O O O O O Si O O O Si O Si Si O Si Si O O O O O O Si O O O O Si O O O O Si Si Si O O O Si Si Si O O O O O O O Si O O O Si O O Si Si O O Hf Hf O Hf Hf O Hf O O O O O Hf O O O O Hf O O Hf Hf Hf Hf Hf O Hf O O Hf Hf O O O O O O O O Hf O O Hf O Hf O O O O O Hf O O Hf O O O O O Hf O O O O Hf O Hf O O O Hf O O O O Ca O Sn Sn O O Sn O O Ca O Sn O O Sn O Sn O O", "tags": "1110001010101101001111000100110001011100111010110101001111011100011100002121211222111211111221211111222121112222222222212111111221222111211212221111111111111111111111", "positions_angstrom": [[8.928, 10.002, 10.337], [1.526, 7.673, 9.925], [7.288, 8.726, 11.897], [3.056, 2.138, 5.151], [9.836, 2.84, 7.444], [6.588, 8.017, 8.4], [7.559, 10.202, 11.189], [6.633, 6.939, 7.196], [2.838, 8.227, 9.185], [5.746, 5.693, 6.708], [6.161, 4.752, 12.321], [9.728, 3.36, 5.889], [6.236, 0.122, 10.308], [4.843, 4.534, 11.411], [7.892, 8.933, 8.246], [3.597, 1.083, 10.098], [4.562, 0.267, 6.318], [6.863, 2.815, 7.384], [6.342, 7.474, 11.453], [2.447, 3.302, 10.856], [7.141, 3.471, 12.325], [6.342, 7.37, 9.855], [1.737, 2.535, 5.985], [1.404, 1.349, 7.061], [3.181, 6.99, 6.564], [0.165, 6.97, 9.324], [0.522, 5.616, 8.393], [4.098, 9.515, 7.185], [2.147, 10.105, 13.175], [1.908, 0.727, 11.972], [2.936, 9.624, 8.336], [5.341, 8.984, 8.074], [10.031, 4.957, 6.015], [2.971, 3.933, 13.234], [1.696, 6.51, 6.163], [2.144, 1.675, 10.612], [2.822, 6.052, 11.658], [4.984, 7.464, 12.365], [3.284, 7.019, 8.198], [5.412, 4.876, 8.07], [5.14, 1.346, 10.497], [0.873, 1.563, 9.541], [7.069, 6.07, 11.938], [1.871, 3.975, 6.753], [3.829, 8.344, 10.439], [6.883, 3.196, 5.789], [0.174, 5.168, 15.24], [3.222, 4.454, 11.74], [3.531, 8.483, 6.062], [0.214, 5.693, 13.775], [0.426, 2.668, 5.029], [3.424, 7.569, 11.805], [5.512, 3.273, 8.184], [0.095, 1.511, 8.016], [10.272, 8.339, 8.451], [3.338, -0.068, 14.239], [9.643, 6.67, 10.473], [5.642, 5.096, 13.828], [6.562, 4.777, 5.66], [5.255, 1.687, 12.084], [2.129, 8.414, 16.183], [9.237, 9.524, 8.787], [9.449, 0.382, 7.919], [4.343, 6.039, 5.984], [8.344, 2.953, 5.181], [6.678, 1.98, 12.833], [5.635, 2.634, 9.647], [2.462, 8.575, 12.63], [0.892, 5.282, 6.855], [4.426, 1.811, 5.942], [4.299, 2.592, 7.365], [5.72, 2.302, 5.094], [7.427, 1.422, 23.608], [0.493, 3.049, 19.904], [2.174, 0.279, 24.027], [0.371, 8.029, 19.785], [3.927, 1.429, 23.607], [4.044, 5.934, 17.989], [8.917, -0.099, 18.478], [2.171, 5.532, 24.035], [0.424, 2.682, 22.028], [9.174, 7.972, 23.976], [5.773, 9.015, 20.301], [5.249, 0.379, 16.737], [3.85, 2.76, 19.802], [5.679, 0.278, 24.03], [7.349, 9.026, 18.166], [9.13, 9.279, 20.303], [4.193, 0.785, 19.598], [7.475, 2.756, 19.808], [0.493, 3.587, 17.936], [0.422, 5.207, 22.22], [3.922, 6.682, 23.605], [6.04, 6.588, 15.335], [9.175, 9.34, 22.498], [5.84, 4.95, 18.221], [7.409, 7.803, 19.896], [3.196, 3.336, 18.08], [8.746, 7.372, 16.739], [1.812, 1.55, 19.676], [9.172, 5.53, 24.038], [0.424, 1.425, 23.608], [5.676, 9.343, 22.502], [7.254, 0.767, 19.539], [5.674, 5.534, 24.034], [2.133, 9.044, 20.4], [3.94, 9.085, 18.128], [2.209, 4.001, 20.443], [7.427, -0.043, 22.21], [5.674, 2.72, 23.982], [9.175, 2.717, 23.99], [2.174, 9.346, 22.498], [2.171, 7.973, 23.971], [0.423, 7.933, 22.018], [7.425, 6.679, 23.607], [0.423, -0.04, 22.212], [9.174, 4.089, 22.515], [7.434, 2.68, 22.029], [5.67, 7.975, 23.977], [9.476, 4.116, 15.541], [3.925, 7.934, 22.018], [6.162, 6.362, 19.676], [2.357, 6.466, 16.924], [1.641, 6.931, 18.77], [1.703, 4.6, 15.822], [5.965, 2.2, 16.316], [0.492, 9.682, 18.468], [7.429, 7.929, 22.02], [3.923, 5.206, 22.222], [5.367, 8.378, 15.486], [3.928, -0.04, 22.214], [5.674, 4.094, 22.512], [2.176, 2.72, 23.982], [3.718, 2.547, 15.614], [5.707, 2.623, 18.361], [5.667, 3.855, 20.346], [0.422, 6.681, 23.604], [0.04, 6.433, 16.356], [5.692, -0.206, 18.69], [9.173, 0.274, 24.028], [9.167, 3.844, 20.459], [7.426, 5.206, 22.221], [2.171, 4.093, 22.511], [3.926, 2.682, 22.025], [9.407, 9.324, 16.564], [9.476, 1.765, 18.996], [3.791, 6.239, 15.398], [3.947, 7.343, 19.81], [0.755, 10.003, 14.052], [3.894, 9.567, 15.953], [9.263, 2.911, 17.08], [7.739, 0.839, 12.337], [7.965, 7.084, 14.906], [1.989, 2.616, 16.73], [6.453, 2.037, 14.408], [7.87, 1.476, 16.879], [9.31, 6.805, 12.588], [9.189, 7.177, 18.854], [3.94, 4.354, 14.843], [2.414, 0.456, 16.927], [7.837, 3.986, 18.177], [2.463, -0.159, 18.925], [5.636, 4.329, 16.216], [0.716, 10.022, 16.018], [6.921, 6.432, 17.15], [0.259, 1.573, 16.24]]}, "run_times": ["melt and quench of 2 cells with the learned potential PET-MAD, 64 runs (166 atoms): 2,030 to 5,473 s each on 4 vCPUs (AMD EPYC, Intel Xeon).", "r²SCAN relaxation, 126 runs (166 atoms): 122 to 878 s each on 16 vCPUs (AMD EPYC, Intel Xeon).", "HSE06 single point, 4 runs (166 atoms): 543 to 712 s each on 16 vCPUs (AMD EPYC, Intel Xeon)."]}